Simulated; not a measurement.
{"formula": "C20H22Ag2F12O4S4", "space_group": "P-1", "property": "refractive index and optical absorption", "method": {"name": "r²SCAN+rVV10 by independent particles, moved to HSE06's gap, without excitons, local fields, phonons or spin–orbit coupling", "program": "dft", "known_error": "In our tests on 54 crystals with direct gaps over 1.2 eV, it missed the refractive index measured below the gap by 3% on average, while Abbe numbers were about a quarter too high, and absorption near the edge was often only half the measured."}, "notes": ["Local fields would lower the index and the absorption most for light polarised perpendicular to its chains.", "The onsets share the error of HSE06's gap. In our tests on 80 compounds of Cu or Ag, HSE06 missed the measured gap by 0.35 eV on average, and was usually too narrow.", "Coordinates of k are in the reciprocal axes of the conventional cell.", "The remaining notes are on the crystal's structure and ground state.", "r²SCAN+rVV10 puts Cu's and Ag's filled d levels too high, so such a compound's gap is typically 0.6 to 1.1 eV too narrow, and can close."], "caution": "The crystal's structure or ground state is in some doubt; see the notes after the results.", "structure": {"cell": {"a": 7.795, "b": 8.694, "c": 10.805, "alpha": 103.02, "beta": 96.2, "gamma": 101.74}, "sites": [["Ag", "2i", 0.1793, 0.2054, 0.0467], ["H", "2i", 0.0279, 0.9889, 0.7348], ["H", "2i", 0.1337, 0.6612, 0.071], ["H", "2i", 0.1277, 0.5764, 0.9057], ["H", "2i", 0.1256, 0.7372, 0.734], ["H", "2i", 0.2055, 0.9746, 0.6479], ["H", "2i", 0.2553, 0.4242, 0.4892], ["H", "2i", 0.3463, 0.8451, 0.7993], ["H", "2i", 0.3991, 0.5605, 0.0334], ["H", "2i", 0.4318, 0.8008, 0.2181], ["H", "2i", 0.4566, 0.6888, 0.9313], ["H", "2i", 0.4837, 0.9319, 0.1166], ["C", "2i", 0.1158, 0.6176, 0.369], ["C", "2i", 0.1691, 0.9894, 0.7437], ["C", "2i", 0.2072, 0.4837, 0.3085], ["C", "2i", 0.197, 0.6762, 0.9878], ["C", "2i", 0.2073, 0.8505, 0.7971], ["C", "2i", 0.2669, 0.3926, 0.3884], ["C", "2i", 0.341, 0.2612, 0.3425], ["C", "2i", 0.3882, 0.1674, 0.4418], ["C", "2i", 0.3928, 0.6783, 0.0156], ["C", "2i", 0.4899, 0.8135, 0.1324], ["O", "2i", 0.211, 0.4688, 0.1915], ["O", "2i", 0.3672, 0.2037, 0.2313], ["S", "2i", 0.1525, 0.8638, 0.9583], ["S", "2i", 0.2786, 0.1953, 0.8374], ["F", "2i", 0.0628, 0.4376, 0.6615], ["F", "2i", 0.1544, 0.6679, 0.498], ["F", "2i", 0.1582, 0.7483, 0.3223], ["F", "2i", 0.2393, 0.0672, 0.4574], ["F", "2i", 0.4623, 0.2638, 0.5591], ["F", "2i", 0.5, 0.0758, 0.402]], "relaxed_in": "r²SCAN+rVV10", "starting_structure": "a measured one from the Crystallography Open Database"}, "values": {"refractive_index_at_long_wavelengths": 1.68, "electronic_permittivity": 2.83, "refractive_index_at_589_nm": 1.72, "refractive_index_at_589_nm_by_polarisation": {"at 41° from a": 1.64, "at 11° from c": 1.71, "at 25° from b": 1.79}, "birefringence_at_long_wavelengths": 0.117, "birefringence_at_589_nm": 0.148, "abbe_number": 26, "onset_of_direct_absorption_at_1_per_μm_eV": 3.74, "onset_above_band_gap_eV": 0.01, "onset_of_direct_absorption_at_10_per_μm_eV": 3.79, "direct_absorption_at_589_nm_per_μm": 0, "efficiency_of_an_ideal_solar_cell_0.5_μm_thick_by_direct_absorption_percent": 0.4}, "ground_state": {"method": "r²SCAN+rVV10", "program": "dft", "energy_above_hull_meV_per_atom": 264, "magnetic_order": "none"}, "notes_on_the_results": {"notes": ["Every transition is moved up by 0.95 eV, which makes the least direct gap 3.74 eV, as in HSE06. That is also its band gap, to within 0.02 eV.", "The transition across r²SCAN+rVV10's least direct gap, at a point near k = (0.42, 0.17, 0.31), is weak: its Kane energy 2|p|²/m is 0.15 eV, as a mean over polarisations. That is summed over the 2 transitions within about 0.03 eV of the lowest. No transition at that point up to 3.0 eV higher has a mean Kane energy of 1 eV. But absorption is strong just above that gap, so the transition across the least direct gap doesn't describe the edge.", "Some polarisation reaches 1 per μm at 3.74 eV, and each has done so by 5.12 eV. But they don't all reach it at once until 5.34 eV.", "Up to 11 eV, the mean ε₂, smoothed by 0.1 eV, has 6 peaks, of which the lowest in energy and the most prominent are 0.50 at 3.8 eV, 1.4 at 4.6 eV, 1.0 at 5.5 eV and 2.1 at 8.0 eV.", "The remaining notes are on the crystal's structure and ground state.", "The crystal's relaxation moved far from the starting structure.", "Its volume ends 6% smaller than in the measured structure from which it began. The calculation leaves out thermal and zero-point expansion."]}, "run_times": {"this_property": ["HSE06 single point with band energies (64 atoms, 18 k-points, bands at 8 k-points): 42 s on 32 vCPUs (AMD EPYC).", "r²SCAN+rVV10 single point with independent-particle optics (64 atoms, 30 k-points, 298 bands, k·p interpolation between the k-points): 59 s on 16 vCPUs (AMD EPYC).", "r²SCAN+rVV10 single point with independent-particle optics (64 atoms, 30 k-points, 1 k-point for the optics, 92 empty bands): 43 s on 16 vCPUs (AMD EPYC).", "Together these used 50 vCPU-minutes."]}}